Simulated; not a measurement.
{"property": "capture of carriers at a defect's level", "host": "4H-SiC", "formula": "SiC", "space_group": "P6_3mc", "defect": "Sc on a site of Si next to an interstitial O", "symbol": "Sc_Si–O_i", "level": "(+1/0)", "lies_on": "the quasi-cubic site of Si", "series": ["Capture at the levels of Sc_Si–O_i in 4H-SiC", "Capture at the (+1/0) level of Sc_Si in 4H-SiC, alone and with a neighbouring defect", "Capture at the (+1/0) level of O_i in 4H-SiC, alone and with a neighbouring defect"], "method": "Every value is calculated by DFT, and not measured, in our plane-wave PAW DFT code. Each is under its method's name: the screened hybrid HSE06; DD-r²SCAN, which is r²SCAN with a share of 1/ε∞ = 0.151 of unscreened exact exchange; the middle-range hybrid HISS; or plain r²SCAN, whose gap is too narrow. The cell has 160 sites, on r²SCAN's lattice, with a shifted 2×2×2 k-mesh and smooth cutoffs centred on 510 eV (HSE06 and HISS) and 540 eV (DD-r²SCAN and r²SCAN). Each charge's start came from a search of many sites, shapes and spins in r²SCAN and HSE06, on an earlier build. HSE06 relaxed those starts. To find two states that a downhill path joins, one charge's structure is then given the other charge and relaxed. Each method relaxed both states at those spins, and followed each along the line through the minima, with closed shells kept unpolarised. Lower electronic states were searched for at both minima's structures, and not at the other points. The points take a looser SCF tolerance than the default, which moved a test's energy by under 0.2 meV. Where the carrier leaves its orbital on the defect, the difference of the two curves is extended as a straight line. Levels have Kumagai and Oba's correction (Phys. Rev. B 89, 195205), and count from that method's own band edges. The ions beyond the cell are added, as a second vibration that a point charge displaces, to the relaxation energies, Huang–Rhys factors, light, barriers and cross-sections. Cross-sections follow Alkauskas, Yan and Van de Walle (Phys. Rev. B 90, 075202), on each method's anharmonic curves. All take HSE06's electron–phonon coupling with the bands within 26 meV of the edge, uncorrected for the cell's charge, and a point charge's Sommerfeld factor at HSE06's harmonic mean mass. That analysis is by our own code. There is no spin–orbit coupling, dispersion term, vibrational entropy or narrowing of the gap by vibrations.", "lab_check": {"result": "This kind missed most of the marks that were set before it was compared with measurements. Only its levels passed. The figures are HSE06's, mostly for Si, Ge and GaN, and no gate oxide or silicon nitride was checked.", "levels": "Passed in HSE06 and DD-r²SCAN, and missed in the other two. 55 of 57 were found, and missed by 0.13 eV on average (10% of the gap), and by up to 0.67. DD-r²SCAN's missed by 0.13, HISS's by 0.18 and r²SCAN's by 0.28. Differences within a host missed by 0.14 eV, which is 90% of their mean size, though those over 0.2 eV had the right sign in 93% of pairs. The only three in oxides (Ga₂O₃ and ZnO) were all about 0.4 eV too shallow (34 to 71% of their depth). HSE06's gaps of GaN and AlN are 8% too narrow, and the other hybrids' 5 to 16% too wide. Oxides' gaps may be further off.", "relaxation_energies": "Missed. 20 were too large by 0.17 eV on average (53% of the measured mean), as an offset and not a factor, and the other hybrids' were larger still. In GaN about 0.07 eV of that comes from how the measured ones are defined. Changes within a host were good to 28%, and those over 0.1 eV had the right sign in 96% of pairs. Ten phonon energies were 37% too low, largely as they leave out the ions beyond the cell.", "light": "Missed. All 16 energies were too low, by 0.45 eV on average (17%; DD-r²SCAN's missed by 12% and HISS's by 11%) and by up to 1.3 in ZnO, though changes over 0.2 eV within a host all had the right sign. Ten widths in GaN were within 11% on average, but their order was unreliable.", "cross_sections": "Missed badly. 30 of 44 got a value. The 16 that release under three times their relaxation energy were off by a median factor of 10, and by up to 10⁵. The other 14 were off by a median factor of about 6,000, and by up to 10¹⁰ or more, nearly all too low, as were all 7 at attractive centres.", "barriers": "Missed. The cross-sections' own had a value for only 11, which missed by 0.02 eV on average, or as much as their size. Of the 16 classical barriers on the curves, 8 were under 0.1 eV, and the rest were 0.12 to 2.3 eV. So a high barrier or a small cross-section here doesn't show that the real capture is slow."}, "known_error": "A random sample, of 69 levels of 25 defects, was repeated in HSE06 in a cell about twice as large, at one k-point. In gaps over 2 eV the levels moved by 0.3% of the gap on average, the relaxation energies by 1.5% of their mean and the barriers by 5% of theirs. In narrower gaps those were 1.3%, 7% and 27%, the last mostly in a few cases. Cross-sections typically moved under twofold, but at worst by over 10⁵ (in Ge). By the later, fuller set of those repeats, about one in nine distances between the minima, and one in seven Huang–Rhys factors, moved by 10% or more. Searching 26 crossings in all coordinates changed their barriers by about 20% of their mean, and lowered 5 by over 0.1 eV. In a small cell, VASP's HSE06 repeated 172 sums of the two relaxation energies to 0.3% of their mean in the wider gaps, and to 0.5% in the narrower. In one more it ended in another electronic state, and was 55% higher. A barrier that rests on an extended curve is rough. Searching 61 defects again, with three times the random moves, found a lower state at 7 of their 183 stable charges (4%).", "definitions": "Q is the mass-weighted distance along the straight line from the higher charge's minimum (x = 0) to the lower's (x = 1). A charge's relaxation energy is its energy at the other's structure above its own minimum. Its phonon energy is from the cell's curvature along Q about that minimum, and its Huang–Rhys factor counts the phonons in its relaxation. A barrier on the curves is the least classical energy at which the two states meet, with the carrier at its band's edge. Tunnelling or a crossing off the line can make a real activation energy far lower, and a repulsive centre's field adds to it. Marcus's is (released − λ)²/4λ, for the mean relaxation energy λ, where the two are within twofold. A capture is inverted if it releases more than the final charge's relaxation energy. Light's energies are vertical ones, between the level and that band's edge. They're given where they lie in the gap and both charges keep the carrier on the defect, and don't show that it glows. A width is at half height, for a Gaussian. It takes one vibration along the line for all those in the cell, and so is narrower than they would give wherever soft and stiff ones both take part. A cross-section is for direct capture by many phonons alone, into one final structure, and is the coefficient over √(3kT/m), with the density-of-states mass. It leaves out capture through excited or hydrogen-like states, other vibrations, Auger capture and light, so a real one can be far larger. The carrier is taken to be in its band, though many oxides trap holes by themselves. A host's atom between the sites, with an empty site beside it, has sometimes just swung aside by about 1 Å, with its bonds whole. A small v is a vacancy.", "notes_with_values_in_HSE06_unless_they_name_another_method": ["Some of these results are doubtful; see the notes after them."], "band_gap_eV": {"HSE06": 3.14, "DD-r²SCAN": 3.5, "HISS": 3.68, "r²SCAN": 2.61}, "level_above_valence_band_eV": {"HSE06": 0.26, "DD-r²SCAN": 0.42, "HISS": 0.46, "r²SCAN": 0.04}, "distance_between_the_minima_u½Å": {"HSE06": 1.36, "DD-r²SCAN": 1.36, "HISS": 1.36, "r²SCAN": 1.19}, "longest_move_of_an_atom_Å": {"HSE06": 0.13, "DD-r²SCAN": 0.13, "HISS": 0.14, "r²SCAN": 0.12}, "part_of_each_relaxation_energy_from_ions_beyond_the_cell_eV": 0.09, "states": [{"charge": 1, "net_spin_μB": 2, "structure_in_HSE06": "One Sc lies 0.39 Å from a 4-fold site of Si, with 1 O at 2.03 Å and 5 C at 2.07 to 2.64 Å. One O lies 0.90 Å from a 4-fold site of C, with 1 C at 1.36 Å, 1 Si at 1.68 Å and 1 Sc at 2.03 Å. Those two atoms are 2.03 Å apart. Of the host's other atoms, these have drawn apart: Si–C from 1.89 to 2.63 Å.", "relaxation_energy_eV": {"HSE06": 0.35, "DD-r²SCAN": 0.38, "HISS": 0.49, "r²SCAN": 0.22}, "phonon_energy_meV": {"HSE06": 38, "DD-r²SCAN": 40, "HISS": 44, "r²SCAN": 31}, "Huang_Rhys_factor": {"HSE06": 7.6, "DD-r²SCAN": 8.1, "HISS": 9.9, "r²SCAN": 4.9}}, {"charge": 0, "net_spin_μB": 1, "structure_in_HSE06": "One Sc lies on a 4-fold site of Si, with 1 O at 2.02 Å and 5 C at 2.08 to 2.77 Å. One O lies 0.85 Å from a 4-fold site of C, with 1 C at 1.35 Å, 1 Si at 1.66 Å and 1 Sc at 2.02 Å. Those two atoms are 2.02 Å apart. Of the host's other atoms, these have drawn apart: Si–C from 1.89 to 2.65 Å.", "relaxation_energy_eV": {"HSE06": 0.44, "DD-r²SCAN": 0.47, "HISS": 0.54, "r²SCAN": 0.3}, "phonon_energy_meV": {"HSE06": 40, "DD-r²SCAN": 42, "HISS": 45, "r²SCAN": 35}, "Huang_Rhys_factor": {"HSE06": 9.5, "DD-r²SCAN": 9.9, "HISS": 11.0, "r²SCAN": 6.8}}], "electron_capture": {"reaction": "Sc_Si–O_i(+1) + e⁻ → Sc_Si–O_i(0)", "centre": "attractive", "energy_released_eV": {"HSE06": 2.88, "DD-r²SCAN": 3.08, "HISS": 3.22, "r²SCAN": 2.56}, "barrier_rests_on_an_extended_curve_in": "HSE06, DD-r²SCAN and r²SCAN", "barrier_on_the_curves_eV": {"HSE06": "over 2.5", "DD-r²SCAN": "over 2.5", "HISS": "over 2.5", "r²SCAN": "over 2.5"}, "Marcus's_barrier_eV": {"HSE06": "over 2.5", "DD-r²SCAN": "over 2.5", "HISS": "over 2.5", "r²SCAN": "over 2.5"}, "emitted_light_eV": {"HSE06": 2.44, "DD-r²SCAN": 2.61, "HISS": 2.68, "r²SCAN": 2.26}, "its_width_at_0_K_eV": {"HSE06": 0.38, "DD-r²SCAN": 0.39, "HISS": 0.41, "r²SCAN": 0.33}, "absorbed_light_that_frees_the_carrier_eV": {"DD-r²SCAN": 3.46}, "doubts_on_the_cross_section": "In HSE06 the capture releases over three times its relaxation energy, where one vibration gives far too little, and other routes usually take over. An attractive centre often captures much faster through its hydrogen-like states.", "direct_multiphonon_cross_section_at_300_K_cm²": {"HSE06": "under 1e-24", "DD-r²SCAN": "under 1e-24", "HISS": "under 1e-24", "r²SCAN": "under 1e-24"}, "in_HSE06": {"coupling_eV_per_u½Å": 0.031, "coupling_taken_at": "Sc_Si–O_i(+1)", "Sommerfeld_factor_at_300_K": 9.5}}, "hole_capture": {"reaction": "Sc_Si–O_i(0) + h⁺ → Sc_Si–O_i(+1)", "centre": "neutral", "energy_released_eV": {"HSE06": 0.26, "DD-r²SCAN": 0.42, "HISS": 0.46, "r²SCAN": 0.04}, "barrier_rests_on_an_extended_curve_in": "HSE06 and DD-r²SCAN", "barrier_on_the_curves_eV": {"HSE06": 0.01, "DD-r²SCAN": 0.0, "HISS": 0.0, "r²SCAN": 0.04}, "Marcus's_barrier_eV": {"HSE06": 0.01, "DD-r²SCAN": 0.0, "HISS": 0.0, "r²SCAN": 0.05}, "absorbed_light_that_frees_the_carrier_eV": {"HSE06": 0.7, "DD-r²SCAN": 0.89, "HISS": 1.0, "r²SCAN": 0.35}, "direct_multiphonon_cross_section_at_300_K_cm²": {"HSE06": 4.4e-15, "DD-r²SCAN": 5.8e-15, "HISS": 5.2e-15, "r²SCAN": 1e-15}, "its_range_among_the_hybrids_in_decades": 0.1, "in_HSE06": {"coupling_eV_per_u½Å": 0.027, "coupling_taken_at": "Sc_Si–O_i(+1)", "Sommerfeld_factor_at_300_K": 1.0, "coefficient_at_300_K_cm³_per_s": 4e-08, "cross_section_cm²": {"150 K": 7e-15, "450 K": 3.1e-15}, "its_activation_energy_near_300_K_eV": -0.02}}, "agreement_between_methods": {"the_level_lies": {"in the gap's lower half": "HSE06, DD-r²SCAN, HISS and r²SCAN"}, "the_lower_barrier_on_the_curves_is": {"the hole's": "HSE06, DD-r²SCAN, HISS and r²SCAN"}, "the_electron's_capture_is": {"inverted": "HSE06, DD-r²SCAN, HISS and r²SCAN"}, "the_hole's_capture_is": {"not inverted": "HSE06, HISS and r²SCAN", "inverted": "DD-r²SCAN"}, "range_of_λ_among_the_hybrids_as_percent_of_its_mean": 27}, "atoms_in_HSE06": {"orbital_that_takes_the_carrier": "By Löwdin's projections at x = 0.5 and one k-point, which can make like atoms differ, it has 42% on C4 (mostly p), 10% on Sc1 (mostly d), 6% on C2 (mostly p) and 6% on C6 (mostly p), and 8% on the half of the atoms that is furthest from the defect.", "bonds_and_near_distances_that_change_most_Å_from_+1_to_0": ["C5–Sc1 2.641 → 2.774", "C1–Sc1 2.466 → 2.411", "Si2–C4 1.884 → 1.829", "C4–Sc1 2.136 → 2.085", "Si3–C4 1.868 → 1.829", "Si4–C5 1.968 → 1.933"], "columns": "atom | place at x = 0, in Å from the defect's middle | move to x = 1, in Å | moments at x = 0 and 1, in μB | Bader charges likewise", "nearest_atoms": ["O1 | 0.31 0.20 0.94 | 0.03 -0.08 0.08 | 0.11 0.10 | -1.46 -1.47", "Sc1 | -0.31 -0.20 -0.94 | -0.01 -0.06 0.10 | 0.20 0.09 | 1.81 1.82", "C1 | -0.73 -0.50 1.47 | -0.01 -0.01 0.05 | 0.47 0.47 | -0.94 -0.94", "Si1 | 1.50 0.79 1.97 | 0.02 0.01 0.01 | 0.02 0.02 | 2.96 2.97", "C2 | 1.42 -1.29 -1.26 | 0.02 0.01 -0.01 | 0.04 0.00 | -2.71 -2.76", "C3 | -2.08 -1.29 -1.22 | -0.03 -0.01 -0.02 | 0.05 0.03 | -2.72 -2.77", "C4 | -0.33 1.91 -1.30 | 0.00 -0.13 0.03 | 0.43 0.00 | -2.35 -2.76", "C5 | -0.34 -0.27 -3.58 | 0.00 -0.01 -0.03 | 0.02 0.00 | -2.79 -2.82", "Si2 | -0.34 1.60 -3.15 | 0.00 -0.01 0.06 | 0.04 0.00 | 2.85 2.86", "Si3 | 1.28 2.48 -0.54 | -0.06 -0.02 -0.04 | 0.03 0.00 | 2.87 2.88", "Si4 | -0.34 -0.27 -5.55 | 0.00 0.00 0.00 | 0.00 0.00 | 2.83 2.84", "C6 | -1.89 4.19 -1.19 | -0.01 0.00 0.01 | 0.06 0.00 | -2.81 -2.87"]}, "curves_in_HSE06": {"columns": "x | Q in u½Å | the cell's energy in eV above its own minimum, of Sc_Si–O_i(+1) | of Sc_Si–O_i(0). Brackets mark a point that the curve leaves out, as one charge's electrons are changing their state there or before it, and a dash one that wasn't obtained.", "points": ["-2.70 | -3.67 | 2.601 | (4.382)", "-2.00 | -2.72 | 1.404 | 3.096", "-1.33 | -1.81 | 0.610 | 1.897", "-0.68 | -0.92 | 0.154 | 0.992", "0.00 | 0.00 | 0.000 | 0.353", "0.25 | 0.34 | 0.019 | 0.199", "0.50 | 0.68 | 0.074 | 0.088", "0.75 | 1.02 | 0.158 | 0.022", "1.00 | 1.36 | (0.260) | 0.000", "1.63 | 2.21 | (0.470) | 0.140", "2.30 | 3.12 | – | 0.600", "2.99 | 4.05 | – | 1.400", "3.71 | 5.03 | – | 2.600"]}, "host_crystal": {"primitive_cell_Å": ["3.0779 0.0000 0.0000", "-1.5390 2.6655 0.0000", "0.0000 0.0000 10.0772"], "supercell_matrix": [[0, 4, 0], [2, -1, -1], [-5, -2, 0]], "nearest_image_Å": 12.3, "means_over_directions_in_r²SCAN": {"optical_permittivity": 6.64, "static_permittivity": 10.0, "mean_longitudinal_optical_phonon_meV": 121}, "masses_of_one_band_and_valley_in_HSE06": {"electron": {"density_of_states": 0.35, "harmonic_mean": 0.34}, "hole": {"density_of_states": 1.6, "harmonic_mean": 0.68}}}, "notes_on_the_results": {"notes_with_values_in_HSE06_unless_they_name_another_method": ["In the search for starts Sc_Si–O_i(+1) had another spin within 0.1 eV, so its spin is undecided.", "In HSE06 and DD-r²SCAN the carrier changes its orbital on the defect between the minima. The curves keep to one orbital, so barriers beyond that change are less sure."]}, "run_times": ["HSE06 relaxation and search for lower electronic states in our DFT code, 3 runs (161 atoms): 32 to 36 s each on one H100.", "HSE06 in our DFT code: both charges' relaxations, the points of both curves, and the searches for lower electronic states (161 atoms): 281 s on one H100.", "HSE06 relaxation of the perfect supercell, and band edges in the primitive cell, in our DFT code (160 atoms): 17 s on one H200.", "HSE06 electron–phonon couplings with the band edges in our DFT code (161 atoms): 209 s on one H100.", "DD-r²SCAN in our DFT code: both charges' relaxations, the points of both curves, and the searches for lower electronic states (161 atoms): 484 s on one H100.", "DD-r²SCAN relaxation of the perfect supercell, and band edges in the primitive cell, in our DFT code (160 atoms): 22 s on one H200.", "HISS in our DFT code: both charges' relaxations, the points of both curves, and the searches for lower electronic states (161 atoms): 316 s on one H100.", "HISS relaxation of the perfect supercell, and band edges in the primitive cell, in our DFT code (160 atoms): 24 s on one H200.", "r²SCAN in our DFT code: both charges' relaxations, the points of both curves, and the searches for lower electronic states (161 atoms): 2,138 s on 32 vCPUs (AMD EPYC 9755).", "r²SCAN relaxation of the perfect supercell, and band edges in the primitive cell, in our DFT code (160 atoms): 27 s on 32 vCPUs (AMD EPYC)."]}